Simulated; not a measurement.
{"formula": "Tl3PbZn2F9", "space_group": "P-3m1", "property": "relaxed structure and formation energy", "method": {"name": "r²SCAN", "program": "dft", "known_error": "On oxides and halides in our tests, it missed measured formation enthalpies by 0.07 eV per atom and volumes by 1% on average. Its competing phases and elements may have used any of our builds. Put on one zero, their energies agreed within 0.13 meV per atom in nine of ten, but about one magnetic run in fifty ended in another state."}, "notes": ["A learned potential took the relaxation's first steps, and DFT finished it. No distortion of lower symmetry was looked for, except any that an order of spins or orbitals brings, so the crystal may be unstable against one.", "The values with spin–orbit coupling rest on a further run, with no atom moved. All the others leave it out. In our tests on four compounds of Pb, formation energies lay 0.12 eV per atom below measured enthalpies on average without the coupling, and 0.03 below with it.", "The hull is built from a list of measured and predicted phases of these elements, in the same method. Most of those were relaxed by a learned potential and then loosely by DFT, which in a few left the potential's cell as it was.", "Without spin–orbit coupling, which lowers free atoms of Tl, Pb, Bi and Po, the cohesive energy is too high.", "A label such as Tl1 counts that element's sites, in the structure's order.", "The formation energy is relative to hcp Tl, fcc Pb, hcp Zn and F₂ molecules.", "Our list of phases has no other structure of this formula, so none was compared.", "Without spin–orbit coupling, the gap in r²SCAN of a halide of Tl or Pb is typically about 10% too narrow.", "With spin–orbit coupling a gap in r²SCAN is usually too narrow, so it needn't be nearer the real one than the gap without."], "structure": {"cell": {"a": 6, "c": 7.836}, "sites": [["Tl", "1a", 0, 0, 0], ["Tl", "2d", "1/3", "2/3", 0.2877], ["Pb", "1b", 0, 0, 0.5], ["Zn", "2d", "1/3", "2/3", 0.8476], ["F", "3e", 0.5, 0, 0], ["F", "6i", 0.175, 0.825, 0.7045]], "relaxed_in": "r²SCAN", "before_relaxation": {"source": "a calculated one from the Alexandria database", "space_group": "P-3m1", "cell": {"a": 6.134, "c": 7.923}, "sites": [["Tl", "1a", 0, 0, 0], ["Tl", "2d", "1/3", "2/3", 0.2864], ["Pb", "1b", 0, 0, 0.5], ["Zn", "2d", "1/3", "2/3", 0.8445], ["F", "3e", 0.5, 0, 0], ["F", "6i", 0.175, 0.825, 0.7012]]}}, "values": {"formation_energy_eV_per_atom": -2.305, "energy_above_hull_meV_per_atom": 26, "cohesive_energy_eV_per_atom": 3.63, "band_gap_eV": 3.92, "gap_is_direct": true, "least_direct_gap_eV": 3.92, "density_g_per_cm3": 7.63, "volume_Å3_per_atom": 16.29, "magnetic_order": "none", "formation_energy_with_spin_orbit_eV_per_atom": -2.24, "band_gap_with_spin_orbit_eV": 3.66, "least_direct_gap_with_spin_orbit_eV": 3.66, "dimensions_of_bonding": 3, "is_polar": false, "nearest_neighbours_Å": {"Zn–F": 1.99, "Pb–F": 2.42, "Tl–F": 2.84}, "neighbours": {"Tl1": "12 F (6 at 2.94 and 6 at 3.00 Å) [TlF₁₂ cuboctahedron]", "Tl2": "9 F (3 at 2.84 and 6 at 3.00 Å)", "Pb": "6 F at 2.42 Å [PbF₆ octahedron, angles 81 to 99°]", "Zn": "6 F (3 at 1.99 and 3 at 2.10 Å) [ZnF₆ octahedron]", "F1": "2 Zn at 2.10 Å (180° apart) and 4 Tl (2 at 2.84 and 2 at 3.00 Å)", "F2": "1 Zn at 1.99 Å, 1 Pb at 2.42 Å (Zn–F–Pb 173°) and 3 Tl (1 at 2.94 and 2 at 3.00 Å)"}, "shortest_distances_of_other_pairs_Å": {"Tl–Zn": 3.45, "Tl–Pb": 3.84}, "lowest_mixture_of_other_formulas": [{"formula": "Tl3Zn2F7", "space_group": "I4/mmm", "share_of_atoms": 0.8, "formation_energy_eV_per_atom": -2.274, "structure_is_from": "Alexandria"}, {"formula": "PbF2", "space_group": "Fm-3m", "share_of_atoms": 0.2, "formation_energy_eV_per_atom": -2.557, "structure_is_from": "the Materials Project"}], "energy_above_that_mixture_meV_per_atom": 26}, "notes_on_the_results": {"notes": ["Through its 12 F, Tl1 shares faces with 6 Tl, 2 Pb and 6 Zn, and corners with 6 Tl. Through its 9 F, Tl2 shares faces with 3 Tl and 4 Zn, edges with 3 Pb, and corners with 9 Tl. Through its 6 F, Pb shares faces with 2 Tl, edges with 6 Tl, and corners with 6 Zn. Through its 6 F, Zn shares faces with 7 Tl, and corners with 3 Pb and 3 Zn (Zn–F–Zn 180°).", "No moments survive from a start with parallel spins.", "The band gap is direct, at a point near k = (0.34, 0.31, 0.5). Here k is in the reciprocal axes of the conventional cell."]}, "run_times": {"relaxation_and_ground_state": ["The learned potential PET-MAD, first guess at the structure, which DFT may not use (15 atoms): 12 s on 4 vCPUs (Intel Xeon).", "r²SCAN single point, 2 runs (15 atoms, 36 k-points): 6 s and 18 s (spin-polarised) on 4 vCPUs (Intel Xeon).", "r²SCAN relaxation (15 atoms, 36 k-points, 6 steps): 11 s on 4 vCPUs (Intel Xeon).", "r²SCAN relaxation (15 atoms, 240 k-points, 2 steps): 10 s on 16 vCPUs (Intel Xeon).", "r²SCAN single point with band energies, 3 runs (15 atoms, 36 k-points): from 6 s (bands at 4 k-points) to 24 s (bands at 39 k-points) on 4 vCPUs (Intel Xeon), summing to 47 s.", "r²SCAN+SOC single point with band energies, 2 runs (15 atoms, 36 k-points): 10 s (bands at 9 k-points) and 14 s (with a search for the band edges over many further k-points) on 16 vCPUs (Intel Xeon).", "Together these used 15 vCPU-minutes."]}}